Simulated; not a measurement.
{"step": "CO* → C* + O*", "covered_by": "O*, 8 in the cell, or 7.5 a nm²", "face": "Rh(211)", "about": "Part of a network of reactions for the thermal atomic layer deposition of Rh on itself. The slab was cut from the crystal at rev-vdW-DF2's lattice (a = 3.811 Å), and is 8.4 Å thick, with its lowest 50% of atoms held. It has (111) terraces three atoms wide, between (100) steps. In rev-vdW-DF2's tests of this slab with Cl, CO and an adatom, a finer k-mesh than the energies' moved an energy of adsorption by up to 0.02 eV (1.3%), a wider cell (where the site was the same) by 0.006 eV (0.4%), and more held layers by 0.03 eV (1.7%), where the percentages are of those energies' mean size. The clean slab has no moment in rev-vdW-DF2, but r²SCAN+rVV10 has a magnetic state that is 2 meV an atom lower, which isn't used.", "method": "Plane-wave PAW DFT in our DFT code. rev-vdW-DF2 made the structures and vibrations, from starts that learned potentials proposed, and r²SCAN+rVV10, optB88-vdW and RPBE are single points on those structures. optB88-vdW is close kin to rev-vdW-DF2, so their agreement shows little. RPBE has no dispersion, so it binds large fragments too weakly, to the slab and to each other. A star marks what is adsorbed. Energies are electronic, with no zero-point energy unless they say so. PET-MAD ran with D3 dispersion. The slab is Rh72, with its lowest 36 atoms held, in a cell of 1.07 nm² by 22.5 Å, with a dipole correction. Its k-mesh is 2×2 shifted for structures and 3×3 for energies, which are extrapolated from a Gaussian smearing of 0.2 eV. Each energy had a search for lower electronic states. rev-vdW-DF2's also tested for a magnet, and the other methods have spin only where it found one. In a bond or a structure the slab's atoms are marked (s) and the layer's (l), and z is from the slab's highest atom under the layer alone. Atoms count as bonded within 1.22 times the sum of their covalent radii plus 0.1 Å, and hollows of different stacking aren't told apart. Wavenumbers are with the slab held still, so by the reduced mass the stretch of a bond to one of its atoms is too low, by up to about half where that atom is much the lighter. The layer is held still too, so the stretch of a heavy atom's bond to one of its light atoms can be several times too low. The layer's copies are spectators, and whatever the equation names is added to them. Every structure has that same count, which stay whole on the slab but are arranged anew, and its energy is taken against the layer alone, as its own search arranged it, which needn't be the lowest way. What is added can squeeze the spectators into the rest of a small cell, which can cost more than on a wide face at this coverage. Only a metal atom that is added, bare or in a complex, may bond to spectators, and not if one of its ligands is their like. Any other bond to one counts as another species, and so as another step. Whether such a layer would form, or last at a process's temperature, isn't tested here. Each reactant and product is at its lowest found, in a cell of its own with the whole layer.", "the_layer_alone_in_rev-vdW-DF2": {"copies_by_their_bonds": {"O to 3 Rh": 8}}, "search": "The learned potential PET-MAD began 18 scans and 40 guesses with the bonds half made, tried tops in 96 further arrangements of the spectators, and refined the lowest. DFT tried 3 of its lowest paths, and a lower one may exist. Moves between sites, of the spectators too, are taken to be faster than the step.", "known_errors": ["Against 15 barriers of small molecules on Ru, Rh, Ir and NiAl, derived from measurements (three are those of functionals that match molecular beams, one of them RPBE), the mean absolute error was 0.41 eV (46% of the mean size) in rev-vdW-DF2, 0.50 (55%) in r²SCAN+rVV10, 0.35 (39%) in optB88-vdW and 0.16 (18%) in RPBE. On average rev-vdW-DF2 put the 7 from the gas 0.56 eV (77%) too low, the 5 splittings on the surface 0.29 eV (31%) too low and the 3 recombinations 0.28 eV (22%) too high. In rev-vdW-DF2, 29 differences between them of over 0.2 eV (0.87 on average) were 58% off, and 86% had the right sign. So rev-vdW-DF2 missed our pass mark (0.2 eV and 25%, with differences under 50% off and 85% right in sign). RPBE met it. Trends between faces are barely tested. No measured case had a halogen, a precursor or a large ligand, or was on Mo or a silicide.", "That check is of clean faces. Among spectators only two values were checked, water's binding among O on Ru and CO's barrier to burning among O on Rh (with 0.44 of a layer, against the measured 0.5), and the mean absolute error was 0.18 eV (20% of the mean size) in rev-vdW-DF2, 0.33 (37%) in r²SCAN+rVV10, 0.18 (21%) in optB88-vdW and 0.27 (30%) in RPBE. These are too few for a pass.", "A lower arrangement may exist. A fragment that is no step's reactant has seldom had such a start.", "Of 161 random states and tops on covered faces, a search twice as long from another seed found one lower by over 0.1 eV for 29 (18%), by 1.12 eV at most, and only a higher one for 25. It found one for 1 of the 2 that had none.", "In 14 random cases with no spin in the narrower cells, VASP's r²SCAN+rVV10 gave the saddles' heights over their two ends within 0.008 eV of this program's on average (1.0% of their mean size), and 0.04 eV at worst."], "outcome": "The top is a saddle that was converged on DFT's forces, with a negative curvature along its mode. DFT relaxations from its two sides gave the structures before and after it. Those could stop at 0.05 eV/Å, so either may be a shelf and no true minimum.", "top_above_the_reactants_eV": {"covered": {"rev-vdW-DF2": 2.81, "r²SCAN+rVV10": 2.8, "optB88-vdW": 2.91, "RPBE": 3.19, "range": "0.39 eV, 13% of their mean size (0.11 eV without RPBE)"}, "clean": {"rev-vdW-DF2": 1.7, "r²SCAN+rVV10": 1.67, "optB88-vdW": 1.78, "RPBE": 2.07}}, "top_above_the_free_molecule_eV": {"covered": {"rev-vdW-DF2": 1.14, "r²SCAN+rVV10": 0.93, "optB88-vdW": 1.31, "RPBE": 1.97, "range": "1.04 eV, 78% of their mean size (0.38 eV without RPBE)", "signs": "agree"}, "clean": {"rev-vdW-DF2": -0.47, "r²SCAN+rVV10": -0.7, "optB88-vdW": -0.33, "RPBE": 0.31}}, "top_above_the_products_eV": {"covered": {"rev-vdW-DF2": 1.41, "r²SCAN+rVV10": 1.42, "optB88-vdW": 1.32, "RPBE": 1.63, "range": "0.31 eV, 21% of their mean size (0.10 eV without RPBE)"}, "clean": {"rev-vdW-DF2": 1.25, "r²SCAN+rVV10": 1.33, "optB88-vdW": 1.19, "RPBE": 1.32}}, "reaction_energy_eV": {"covered": {"rev-vdW-DF2": 1.4, "r²SCAN+rVV10": 1.37, "optB88-vdW": 1.58, "RPBE": 1.55, "range": "0.21 eV, 14% of their mean size (0.21 eV without RPBE)", "signs": "agree"}, "clean": {"rev-vdW-DF2": 0.45, "r²SCAN+rVV10": 0.34, "optB88-vdW": 0.59, "RPBE": 0.75}}, "rise_of_the_top_from_the_clean_face_eV": {"rev-vdW-DF2": 1.61, "r²SCAN+rVV10": 1.63, "optB88-vdW": 1.64, "RPBE": 1.66, "range": "0.05 eV, 3% of their mean size (0.03 eV without RPBE)", "signs": "agree"}, "rates": {"about": "By transition-state theory, at kT/h over the highest in free energy of the top and the two sides, with no tunnelling, diffusion or count of equivalent paths. Where two fragments meet, a constant is per site, and is to be multiplied by both coverages. The adsorbate's atoms vibrate harmonically on a rigid slab, with imaginary modes and those under 50 cm⁻¹ raised to that, which understates the entropy of what is loosely bound. They leave out the layer's own vibrations and the entropy of its arrangements.", "°C": [200, 300, 400], "forward": {"rev-vdW-DF2_zero_point_change_to_the_top_eV": -0.04, "rev-vdW-DF2_prefactor_over_the_top_at_300_°C_per_s": "5.7e+11", "log10_rate_constant_per_s": {"rev-vdW-DF2": [-17.8, -12.6, -9.0], "r²SCAN+rVV10": [-17.6, -12.5, -8.9], "optB88-vdW": [-18.7, -13.4, -9.7], "RPBE": [-21.7, -15.9, -11.8], "range": [4.1, 3.4, 2.9], "range_without_RPBE": [1.1, 0.9, 0.8]}}, "backward": {"rev-vdW-DF2_zero_point_change_to_the_top_eV": -0.01, "rev-vdW-DF2_prefactor_over_the_top_at_300_°C_per_s": "5.3e+12", "log10_rate_constant_per_s": {"rev-vdW-DF2": [-2.2, 0.4, 2.3], "r²SCAN+rVV10": [-2.3, 0.3, 2.2], "optB88-vdW": [-1.3, 1.2, 2.9], "RPBE": [-4.6, -1.5, 0.6], "range": [3.3, 2.7, 2.3], "range_without_RPBE": [1.0, 0.9, 0.7]}}, "from_the_gas": {"about": "Of an ideal gas that is trapped at every collision, and then either leaves or takes this step, on 15 sites a nm². It assumes a free way to where the path begins, which may be a ready hole in the layer, so the real chance may be orders of magnitude lower.", "collisions_per_site_and_s_at_10_Pa": [15000.0, 14000.0, 13000.0], "log10_chance_per_collision_if_the_way_in_is_free": {"rev-vdW-DF2": [-16.5, -14.4, -12.8], "r²SCAN+rVV10": [-14.3, -12.5, -11.2], "optB88-vdW": [-18.3, -15.8, -14.0], "RPBE": [-25.4, -21.7, -19.0], "range": [11.1, 9.2, 7.8], "range_without_RPBE": [4.0, 3.3, 2.8]}}}, "in_rev-vdW-DF2": {"apart": {"CO*": "C to 2 Rh", "C*": "C to 5 Rh", "O*": "O to 3 Rh"}, "along_the_path": {"before": {"eV_against_the_top_on_the_structures_mesh": -2.57, "parting_C1–O2_Å": 1.19, "bonded": "C to 3 Rh"}, "top": {"eV_against_the_top_on_the_structures_mesh": 0.0, "parting_C1–O2_Å": 2.26, "bonded": "C to 3 Rh; O to 2 Rh"}, "after": {"eV_against_the_top_on_the_structures_mesh": -0.04, "parting_C1–O2_Å": 2.78, "bonded": "C to 3 Rh; O to 2 Rh"}}, "at_the_top": {"bonds_to_the_slab_Å": {"C1–Rh(s)": [1.84, 1.86, 1.91], "O2–Rh(s)": [1.87, 1.98]}, "bader_charge_e": -0.9, "bader_charges_e": {"C1": -0.24, "O2": -0.66}, "work_function_eV": {"the_layer_alone": 5.71, "with_it": 5.96}, "wavenumbers_cm-1": "115i 385 415 524 564 653", "to_the_nearest_spectators_Å": ["O2–O(l) 2.85", "C1–O(l) 3.06", "O2–O(l) 3.28"], "structure_Å": "C1 0.00 0.00 -0.54; O2 -1.09 -1.27 0.98; Rh(s) -1.53 0.58 -1.54; Rh(s) 0.79 -1.31 -1.60; Rh(s) 1.06 1.50 -0.73; Rh(s) -2.82 -1.21 0.02; Rh(s) -0.67 -2.85 0.06; O(l) -2.88 0.80 0.17; O(l) 0.31 2.83 0.56; O(l) -4.01 -2.71 0.57"}}, "doubts": ["Some of these results are doubtful; see the notes after them."], "notes_on_the_results": {"doubts": ["In rev-vdW-DF2 the minimum just after the top is shallow, and lies about 1.37 eV above the products' own states. The way on from there wasn't followed, so the barrier may be too low."]}, "run_times": ["a search for a fragment's layers with the learned potential PET-MAD (97 atoms): 5,657 s on 16 vCPUs (AMD EPYC).", "anneals by molecular dynamics, and relaxations with a learned potential, and not DFT (80 atoms): 47 s on one shared H100.", "relaxations with a learned potential, and not DFT (80 atoms): 1 s on one shared H100.", "rev-vdW-DF2 relaxation of a slab in our DFT code, 5 runs (80 atoms): 91 to 207 s each on 16 vCPUs (AMD EPYC).", "rev-vdW-DF2 single point on a slab in our DFT code, with a search for lower electronic states, 4 runs (80 to 82 atoms): 35 to 693 s each on 16 vCPUs (AMD EPYC, Intel Xeon).", "a search for a fragment's poses with the learned potential PET-MAD (74 atoms): 110 s on 16 vCPUs (AMD EPYC).", "a search for a step's saddles with the learned potential PET-MAD, 2 runs (74 to 82 atoms): 295 to 1,881 s each on 16 vCPUs (AMD EPYC).", "a search for a fragment's poses among spectators with the learned potential PET-MAD (82 atoms): 297 s on 16 vCPUs (AMD EPYC).", "rev-vdW-DF2 search for a saddle and its ends in our DFT code, with the learned potential PET-MAD choosing the steps (82 atoms): 1,513 s on 16 vCPUs (AMD EPYC).", "r²SCAN+rVV10 single point on a slab in our DFT code, with a search for lower electronic states, 2 runs (80 to 82 atoms): 164 to 247 s each on 16 vCPUs (AMD EPYC).", "optB88-vdW single point on a slab in our DFT code, with a search for lower electronic states, 2 runs (80 to 82 atoms): 43 to 105 s each on 16 vCPUs (AMD EPYC, Intel Xeon).", "RPBE single point on a slab in our DFT code, with a search for lower electronic states, 2 runs (80 to 82 atoms): 40 to 87 s each on 16 vCPUs (AMD EPYC).", "rev-vdW-DF2 force constants of an adsorbate by finite differences in our DFT code (82 atoms): 241 s on 16 vCPUs (AMD EPYC)."]}